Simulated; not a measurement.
{"material": "amorphous C₄₃Si₃₁H₂₆ at 1.889 g/cm³", "nominal_atomic_percent": {"C": 43.0, "H": 26.0, "Si": 31.0}, "how_its_cells_were_made": "Learned potentials (NEPs) cooled 6 melts of about 123 atoms (starting temperature 3200 to 3900 K) at 7 to 8.5 K/ps, at the stated density. Of several coolings of each, the amorphous one of lowest energy was annealed by the learned potential PET-MAD. The amorphous ones were 6 from the NEP fitted to PBEsol. VASP, in r²SCAN+rVV10 without spin, then relaxed each glass's atoms at 0 K. Springs hindered gas molecules from forming while it was hot. The density is an input. So fast a quench leaves far more dangling bonds than a real film has, and the composition may really crystallise or unmix.", "cell": "Number 2 of 6. One cell's values scatter about the glass's.", "atoms_in_the_cell": {"C": 53, "H": 32, "Si": 38}, "structure": {"method": "A learned potential's quench, last relaxed in r²SCAN+rVV10 by our DFT code.", "cubic_cell_side_angstrom": 11.513, "positions_angstrom": {"C": [[7.42, 5.02, 9.05], [8.62, 6.62, 11.09], [3.25, 5.85, 1.09], [0.43, 0.94, 2.67], [1.83, 8.61, 1.72], [6.41, 2.0, 8.84], [4.35, 3.02, 0.63], [2.76, 3.31, 3.37], [8.09, 8.21, 2.46], [2.05, 5.64, 5.75], [5.46, 1.65, 3.01], [10.0, 7.97, 4.76], [10.18, 3.9, 10.53], [6.46, 1.4, 1.83], [8.8, 7.65, 8.32], [8.78, 1.36, 3.93], [10.79, 8.6, 3.63], [4.17, 1.67, 6.28], [0.27, 6.45, 11.14], [8.54, 2.85, 7.13], [5.42, 3.8, 5.16], [11.24, 3.69, 1.8], [9.21, 5.66, 2.67], [5.38, 0.92, 5.62], [9.19, 1.21, 10.15], [9.19, 11.12, 1.88], [7.53, 3.49, 11.34], [5.71, 4.1, 6.66], [1.68, 4.24, 10.5], [6.6, 10.59, 3.62], [3.44, 10.96, 3.22], [4.91, 8.5, 2.13], [9.97, 11.48, 10.27], [2.87, 4.59, 6.11], [2.52, 8.42, 4.41], [1.06, 6.14, 2.81], [10.76, 7.24, 5.87], [8.32, 5.44, 6.05], [10.28, 9.04, 0.53], [8.49, 11.23, 7.87], [8.18, 2.78, 4.22], [6.4, 5.82, 1.5], [4.28, 7.01, 6.84], [10.88, 4.28, 4.84], [4.17, 3.95, 8.68], [7.34, 6.23, 5.02], [0.21, 2.97, 4.76], [6.57, 4.52, 2.38], [9.71, 8.5, 9.2], [11.23, 5.4, 7.84], [4.67, 4.28, 9.9], [4.25, 6.09, 3.71], [9.84, 2.85, 1.69]], "H": [[6.31, 7.64, 9.65], [3.33, 0.02, 2.29], [1.49, 9.43, 1.09], [10.99, 0.07, 10.65], [2.6, 11.23, 3.86], [6.02, 0.74, 1.06], [11.42, 7.94, 6.42], [10.97, 4.34, 7.95], [6.8, 7.02, 5.56], [0.67, 0.22, 3.46], [8.23, 8.28, 7.61], [1.72, 3.27, 9.98], [3.39, 0.98, 6.62], [1.02, 2.94, 5.49], [5.29, 7.41, 6.85], [10.48, 3.59, 9.53], [7.95, 10.83, 7.02], [8.98, 0.78, 4.84], [5.99, 1.25, 9.54], [7.94, 2.17, 6.5], [7.12, 10.32, 4.55], [5.9, 0.29, 6.35], [6.19, 5.56, 0.44], [2.04, 6.63, 8.9], [2.32, 9.22, 5.13], [7.76, 10.14, 11.24], [9.4, 8.76, 5.27], [11.1, 2.09, 5.0], [11.27, 9.5, 0.49], [4.33, 2.15, 11.48], [3.67, 7.61, 7.53], [0.77, 0.52, 1.71]], "Si": [[9.57, 10.28, 8.89], [4.04, 2.59, 2.36], [4.75, 6.71, 1.97], [9.67, 6.43, 7.16], [6.34, 2.35, 4.58], [2.77, 5.24, 2.87], [5.88, 5.18, 4.08], [5.06, 0.07, 3.96], [6.31, 3.14, 1.14], [0.96, 5.76, 9.43], [5.08, 2.64, 7.66], [9.15, 10.48, 0.15], [10.07, 1.15, 2.54], [3.58, 3.19, 5.2], [8.43, 3.94, 2.7], [8.62, 6.99, 3.87], [1.59, 6.86, 1.04], [3.32, 6.95, 5.18], [4.24, 5.16, 7.2], [6.47, 9.04, 2.64], [8.25, 1.44, 8.47], [9.16, 3.81, 5.53], [7.43, 4.41, 7.3], [0.11, 4.5, 0.04], [6.44, 3.62, 9.86], [3.32, 9.13, 2.81], [0.92, 2.7, 3.03], [0.22, 5.6, 5.93], [9.19, 2.58, 11.41], [10.23, 7.62, 10.86], [3.43, 4.54, 11.3], [8.11, 6.65, 1.38], [9.72, 9.23, 2.3], [0.97, 8.03, 3.32], [10.98, 5.14, 3.02], [7.56, 6.85, 9.51], [7.72, 0.3, 2.74], [8.59, 4.84, 10.53]]}}, "density": {"method": "It's an input.", "g_per_cm3": 1.89}, "pressure": {"method": "The static pressure at that density, in r²SCAN+rVV10 by our DFT code.", "known_error": "It was within 1.5 GPa of VASP's in 19 films. It depends on the quench, and isn't a prediction of a deposited film's stress.", "gpa": -2.7}, "thermal_conductivity": {"method": "Calculated by the harmonic theory of Allen and Feldman, in r²SCAN+rVV10 without spin, by our plane-wave PAW DFT code. That relaxed the cell's atoms again at its volume, to 0.003 eV/Å, and found its force constants by perturbation theory, at 500 eV and the k-point (¼, ¼, ¼). They were interpolated to 4×4×4 wavevectors. The long-ranged forces of the Born charges are left out in this cell, where the filled and empty levels at that k-point, which may be a defect's, lie within 0.5 eV, and the levels there are smeared by 0.05 eV. A mode's diffusivity sums its couplings to the others by the heat flux, and we gave that sum's delta function a Gaussian's standard deviation of 1.8 meV, which is four spacings of the lower half of the modes. The modes have Bose–Einstein statistics, and the structure is frozen at every temperature. Anharmonicity, the long free paths of sound waves, any electrons' heat and a film's interfaces are left out.", "known_error": "It failed its check, and can read far too low. For 17 films of silicon nitride, silicon and carbon at room temperature, it gave a median 0.7 of the measured value, and 0.4 to 1.0 for eight in ten. It told them apart no better than one constant does. Hydrogenated silicon came out at a third of the measured value, and a bulk diamond-like carbon at under a tenth. Three carbon films read 0.8 to 1.5 at room temperature, and 0.4 to 0.9 at 100 K.", "cautions": ["Some of these results are doubtful; see the notes after them."], "at_300_k_w_per_m_k": 0.726, "along_x_y_and_z_at_300_k_w_per_m_k": [0.828, 0.661, 0.689], "by_temperature_w_per_m_k": {"100 K": 0.315, "150 K": 0.475, "200 K": 0.588, "250 K": 0.669, "300 K": 0.726, "400 K": 0.798, "500 K": 0.84, "600 K": 0.865}, "notes_on_the_results": {"cautions": ["In this cell, halving or doubling the Gaussian changes the value at 100 K by 15%."]}}, "run_times": ["r²SCAN+rVV10 relaxation, perturbation theory and Allen–Feldman sums in our DFT code (123 atoms): 748 s on 16 vCPUs (AMD EPYC)."]}